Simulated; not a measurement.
{"formula": "AuSnIrS3", "space_group": "Cmcm", "property": "plasma frequency and Fermi velocity", "method": {"name": "r²SCAN", "program": "The DFT code and BoltzTraP2 26.3.1", "known_error": "In our tests on 28 metals, its plasma frequencies missed the measured ones by 13% in the median and were mostly too high, most of all in the magnets Fe and FeSn, at 1.7 and 2.6 times the measured."}, "notes": ["BoltzTraP2 interpolated the bands from 2760 irreducible k-points. The sums over the Fermi surface are at 300 K, without spin–orbit coupling. The plasma frequency is Drude's, unscreened. All electrons are taken to have one mean free path λ, which isn't calculated. Correlations that make electrons heavier are left out."], "caution": "Some of these results are doubtful; see the notes after them.", "structure": {"cell": {"a": 3.599, "b": 15.269, "c": 8.995}, "sites": [["Au", "4c", 0, 0.302, 0.25], ["Sn", "4c", 0, 0.6681, 0.25], ["Ir", "4a", 0, 0, 0], ["S", "4c", 0, 0.045, 0.25], ["S", "8f", 0, 0.3985, 0.0276]], "relaxed_in": "r²SCAN", "starting_structure": "a calculated one from the Open Quantum Materials Database"}, "values": {"plasma_frequency_eV": 1.47, "rms_fermi_velocity_1e5_m_per_s": 2.43, "resistivity_times_mean_free_path_1e-16_ohm_m2": 63.8, "lowest_plasma_frequency_eV": 1.05, "highest_plasma_frequency_eV": 2.04, "resistivity_times_mean_free_path_along_best_axis_1e-16_ohm_m2": 38.2, "resistivity_times_mean_free_path_along_worst_axis_1e-16_ohm_m2": 101}, "ground_state": {"method": "r²SCAN", "program": "dft", "energy_above_hull_meV_per_atom": 84, "magnetic_order": "none"}, "notes_on_the_results": {"notes": ["The plasma frequency is 2.04 eV along a, 1.09 along b and 1.05 along c, with a root mean square of 1.47. On their own k-mesh, these sums have 0.29 states per eV and atom at the Fermi level.", "The resistivity times λ is 38.2 × 10⁻¹⁶ Ω m² along a, 91.2 along b and 101 along c, with a harmonic mean of 63.8.", "In this method it has few carriers, whose number rests on a slight overlap of the bands, so these figures are only rough."]}, "run_times": {"this_property": ["r²SCAN single point with band energies, 10 runs (12 atoms, 270 k-points): from 13 s (bands at 71 k-points) to 60 s (bands at 1,380 k-points) on 16 vCPUs, summing to 4.8 min.", "BoltzTraP2, band interpolation and Boltzmann transport, 5 runs (12 atoms, 5 bands): from 2 s (71 irreducible k-points) to 53 s (2,760 irreducible k-points) on 4 vCPUs (AMD EPYC), summing to 69 s.", "Together these used 81 vCPU-minutes."]}}